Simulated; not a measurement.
{"formula": "Cs2NaBiCl6", "space_group": "Fm-3m", "property": "the band gap as a Kohn–Sham gap plus an explicit derivative discontinuity", "method": {"name": "the GLLB-SC potential, starting from the crystal as relaxed in r²SCAN+rVV10", "program": "GPAW 26.7.0", "run_in": "GLLB-SC", "in_general": "Kuisma and colleagues' potential (2010) models exact exchange, and jumps when an electron is added. It runs self-consistently on the ground state's structure, in any antiferromagnetic order, without spin–orbit coupling. Against measured gaps (Tran and Blaha's list, 2017), at measured cells, ours err by 0.35 eV without bias for 29 common s–p semiconductors. They average 0.8 eV too high for 19 wide-gap insulators, and 0.9 too low for four copper(I) compounds. GPAW gives the levels and the discontinuity, and our own scripts find the band edges. Any check in JDFTx uses pseudopotentials from an atomic solver of our own, since it can't read GPAW's files."}, "values": {"band_gap_in_GLLB-SC_in_eV": 6.05, "excess_of_the_least_direct_gap_over_the_band_gap_in_GLLB-SC_in_eV": 0.15}, "structure": {"cell": {"a": 10.767}, "sites": [["Cs", "8c", 0.25, 0.25, 0.25], ["Na", "4a", 0, 0, 0], ["Bi", "4b", 0.5, 0.5, 0.5], ["Cl", "24e", 0.2502, 0, 0]], "relaxed_in": "r²SCAN+rVV10", "starting_structure": "a measured one from the Crystallography Open Database"}, "notes_on_the_results": {"notes": ["Band gap in GLLB-SC, by GPAW, on the structure that r²SCAN+rVV10 gave: 6.05 eV, indirect, from W to L. The least direct gap is 6.20 eV, at L.", "The Kohn–Sham levels lie 4.40 eV apart, and the derivative discontinuity raises the empty ones by 1.65 eV.", "Band gap in r²SCAN+rVV10 itself, by our DFT code in the ground state: 4.18 eV, indirect, from W to L."]}, "run_times": {"this_calculation": ["GPAW, GLLB-SC ground state and band-edge search (10 atoms, 3×3×3 k-mesh): 4.5 min on 16 vCPUs (Intel Xeon)."]}}